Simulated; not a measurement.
{"formula": "Cu2FeGeS4", "space_group": "I-4", "property": "magnetic ordering temperature, exchange couplings and magnons", "method": {"name": "r²SCAN fit to collinear orders' energies, with a classical Monte Carlo", "program": "The DFT code and UppASD 6.0.2", "known_error": "On insulators in our tests, it came within a quarter of the measured ordering temperature for 8 of 17, and was mostly too high."}, "notes": ["These values belong to the calculated collinear order, which may well not be the real one, and another order would have others.", "The couplings are from the energies of collinear orders, with the relaxed crystal held. 12 runs were made, in cells of up to 32 atoms. The k-meshes have 32 to 80 points.", "The model leaves out anisotropy, which can hold a collinear order against a small gain.", "The Curie–Weiss temperature is much rougher than an ordering temperature, and can have the wrong sign where couplings compete.", "A coupling's neighbours are the number of such pairs that an atom of its first site has, on average.", "With the same couplings, quantum spins S would have mean-field and Curie–Weiss temperatures (S + 1)/S times as large as these classical ones.", "For Cr, Mn, Fe and Ni, r²SCAN's couplings are about 1.2 to 2.2 times too strong (judging by Alaei et al., arXiv:2504.15764). Classical spins order too low, which partly hides that in the temperature.", "The remaining notes are on the crystal's structure and ground state.", "r²SCAN can choose the wrong magnetic order, or give one to a crystal that really has none."], "caution": "Some of these results are doubtful; see the notes after them.", "structure": {"cell": {"a": 5.264, "c": 10.653}, "sites": [["Cu", "2a", 0, 0, 0], ["Cu", "2c", 0, 0.5, 0.25], ["Fe", "2b", 0, 0, 0.5], ["Ge", "2d", 0, 0.5, 0.75], ["S", "8g", 0.2485, 0.2543, 0.6264]], "relaxed_in": "r²SCAN", "starting_structure": "a calculated one from the Alexandria database"}, "values": {"neel_temperature_K": null, "mean_field_temperature_K": null, "curie_weiss_temperature_K": -117, "model_keeps_the_order": false, "magnon_bandwidth_meV": null, "mean_spins_with_what_they_induce_μB": {"Fe": 4.0}, "chief_couplings": [{"pair": "Fe–Fe", "distance_Å": 6.5, "neighbours": 8, "spins": "half opposed", "J_meV": -1.48}, {"pair": "Fe–Fe", "distance_Å": 7.44, "neighbours": 4, "spins": "opposed", "J_meV": -4.6}]}, "ground_state": {"method": "r²SCAN", "program": "dft", "energy_above_hull_meV_per_atom": 0, "magnetic_order": "antiferromagnetic"}, "notes_on_the_results": {"notes": ["They are fitted to E = −Σ J e·e over pairs of unit vectors, so a positive J favours parallel spins. There are 3 couplings, out to 7.4 Å, which take in those of longer bonds. Of the couplings, 1 is too small to tell from none, and taken as none. The fit misses the energies by 0.16 meV per spin, where those energies span 24 meV per spin.", "All of one atom's couplings add up to: Fe +18.4 meV. In such a sum each counts as positive where it favours this order. In the model, parallel spins lie 24 meV per spin above this order, with the structure held.", "Cooled in UppASD, the model ends in a spiral or canted state, 0.47 meV per spin below this order. That gain is 4.9% of the cooled state's energy. In that state the Fe–Fe pairs at 6.50 Å that are parallel in this order have a mean cosine of −0.14, and the Fe–Fe pairs at 6.50 Å that are opposed in this order have a mean cosine of −0.19.", "In a classical Monte Carlo (UppASD) the cooled state orders at 41 K, against 75 K in mean field. Since that state isn't the collinear order that was calculated, neither of its temperatures is given as a value.", "The remaining notes are on the crystal's structure and ground state.", "Without a U, the gap in r²SCAN of a compound with moments on an open d shell can be several times too narrow."]}, "run_times": {"this_property": ["r²SCAN single point, 10 runs (spin-polarised): from 17 s (16 atoms, 60 k-points) to 1.9 min (32 atoms, 36 k-points) on 16 vCPUs (Intel Xeon), summing to 8.7 min.", "r²SCAN single point, 2 runs (16 atoms, 64 k-points, spin-polarised): 33 to 65 s each on 4 vCPUs (Intel Xeon).", "UppASD, classical Heisenberg Monte Carlo temperature scan with the model's ground state (2 spins and 12 couplings per cell, supercells of some thousands of spins): 27 s on 16 vCPUs (AMD EPYC).", "Together these used 2.6 vCPU-hours."]}}